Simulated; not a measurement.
{"formula": "Ni9Zn2Ga", "space_group": "P4/mmm", "property": "magnetocrystalline anisotropy and orbital moments", "method": {"name": "r²SCAN with spin–orbit coupling, in the projected form, by second variation, summed by tetrahedra, without the spins' canting", "program": "dft", "known_error": "On 20 ferromagnetic metals in our tests, given their measured structures and orders, it had the measured easy direction for 16 and the anisotropy constant within a factor of two for 10, but another order can reverse its sign. r²SCAN has no unique form for spins that can tilt. On 60 random magnets with small cells, in the DFT code but with smearing, older PAW data and coarser k-meshes, the spin–orbit part in its multicollinear form, which we trust less, differed from the projected form's by a median of 21%, and had the other sign for 6."}, "notes": ["The anisotropy is for 0 K, and includes the dipolar energy. We haven't tested the orbital moments against measurements.", "An element's sites are numbered as they come in the structure.", "The remaining notes are on the crystal's structure and ground state.", "r²SCAN can give a metal moments that are too large, or that the real one lacks, and can choose the wrong order."], "caution": "Some of these results are doubtful; see the notes after them.", "structure": {"cell": {"a": 3.539, "c": 10.582}, "sites": [["Ni", "1a", 0, 0, 0], ["Ni", "2e", 0, 0.5, 0.5], ["Ni", "2g", 0, 0, 0.3333], ["Ni", "4i", 0, 0.5, 0.1666], ["Zn", "2h", 0.5, 0.5, 0.3337], ["Ga", "1c", 0.5, 0.5, 0]], "relaxed_in": "r²SCAN", "starting_structure": "a calculated one from the Alexandria database"}, "values": {"anisotropy_constant_MJ_per_m3": -0.081, "anisotropy_energy_meV_per_magnetic_atom": -0.0074, "easy_plane_at_right_angles_to": "c", "direction_is_clear_of_the_k_point_error": false, "spin_magnetisation_T": 0.35, "orbital_moments_μB": {"spins along c": {"Ni1": 0.026, "Ni2": 0.033, "Ni3": 0.042, "Ni4": 0.027}, "spins along a": {"Ni1": 0.025, "Ni2": 0.039, "Ni3": 0.033, "Ni4": 0.029}}}, "ground_state": {"method": "r²SCAN", "program": "dft", "energy_above_hull_meV_per_atom": 16, "magnetic_order": "ferromagnetic"}, "notes_on_the_results": {"notes": ["Spin–orbit coupling is added to the collinear state by second variation. In r²SCAN the spin moments within atomic spheres are Ni1 0.43, Ni2 0.54, Ni3 0.54, Ni4 0.47 μB.", "The spins come out lying in the plane at right angles to c. Along c they cost 0.0074 meV per magnetic atom more, so K = −0.081 MJ/m³, to within about 0.045 from the k-points and how they are summed. K is too near its error, so which direction is easier isn't settled.", "In meV per magnetic atom, the energy along a less that along c is made of −0.0059 from spin–orbit coupling in second variation with smearing, −0.0015 from removing the smearing and +0.0000 from the dipolar fields between the atoms (without a sample's shape). Half the change in each element's spin–orbit energy is Ni −0.0060, Zn +0.0003, Ga +0.0000. That splits what two elements cause together equally between them, and would add up to the first part if second order were exact.", "Orbital moments are means over a site's atoms, projected on orthogonalised (Löwdin) atomic orbitals, in second variation, and positive where parallel to the atom's spin.", "The anisotropy field 2|K|/M would be 0.58 T, but no field, magnetic hardness or energy product is given as a value, since K's sign isn't settled.", "The dipolar part is summed over the spin density of the run without spin–orbit coupling. It leaves out each atom's field on itself, taking an atom to be all the points that lie nearest to it.", "In its projected form, r²SCAN sees the spin density only along the direction that is being tested, so a tilt of the spins away from that direction has no exchange field. Symmetry lets the spins cant when they lie along some of these directions. The projected form leaves out the energy of that canting, which can exceed the whole anisotropy, and reverse its sign.", "The finest k-mesh has 2,304 points. The directions' energies are summed on it by tetrahedra, which have no smearing but converge more slowly with the k-mesh. The density, the spin and orbital moments and the elements' shares have a Gaussian smearing of 0.1 eV. The PAW data and the cutoff, of 528 eV, are the defaults of the DFT code."]}, "run_times": {"this_property": ["r²SCAN single point (12 atoms, 288 k-points, spin-polarised): 20 s on 4 vCPUs (Intel Xeon).", "NumPy and SciPy, dipolar sum over the spin density: 5 s on 4 vCPUs (Intel Xeon).", "r²SCAN single point with force-theorem magnetic anisotropy, continued from the converged state (12 atoms, 288 k-points, 2,304-point k-mesh for the non-self-consistent bands, spin-polarised): 3.1 min on 4 vCPUs (Intel Xeon).", "Together these used 14 vCPU-minutes."]}}